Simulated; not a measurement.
{"formula": "ZnO", "space_group": "P6_3mc", "property": "the band gap in LAK, TASK, mTASK or HLE17, semilocal stand-ins for a hybrid", "method": {"name": "a meta-GGA made for gaps, starting from the crystal as relaxed in r²SCAN", "program": "VASP 6.6.1", "settings": {"functional": "HLE17"}, "run_in": "HLE17", "in_general": "Each meta-GGA is self-consistent on the ground state's structure and magnetic order, without spin–orbit coupling. In our tests against measured gaps, mean errors for s–p semiconductors and wide-gap insulators were: TASK +0.1 and −0.5 eV, mTASK +0.4 and +0.5, LAK −0.2 and −2.4, HLE17 −0.3 and −1.7, and r²SCAN −0.6 and −2.5. All were low for oxides with empty d shells, and TASK averaged −0.7 in oxides and fluorides. VASP gives the levels, and our own scripts find the band edges. Any check in GPAW calls Libxc through a wrapper of our own for LAK and HLE17, and makes some of its PAW files afresh.", "caveats": ["HLE17's authors scaled its exchange and correlation empirically, partly to match semiconductors' measured band gaps, and this crystal may have been among those used."]}, "values": {"band_gap_in_HLE17_in_eV": 2.32, "excess_of_the_least_direct_gap_over_the_band_gap_in_HLE17_in_eV": 0}, "structure": {"cell": {"a": 3.236, "c": 5.21}, "sites": [["Zn", "2b", "1/3", "2/3", 0], ["O", "2b", "1/3", "2/3", 0.3798]], "relaxed_in": "r²SCAN", "starting_structure": "a measured one from the Crystallography Open Database"}, "notes_on_the_results": {"notes": ["Band gap in HLE17, by VASP, on the structure that r²SCAN gave: 2.32 eV, direct, at Γ.", "Band gap in r²SCAN itself, by our DFT code in the ground state: 1.24 eV, direct, at Γ."]}, "run_times": {"this_calculation": ["VASP, HLE17 ground state and band-edge search (4 atoms, 245 k-points): 30 s on 16 vCPUs (Intel Xeon)."]}}